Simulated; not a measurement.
{"formula": "RbNa2BiF6", "space_group": "R3", "property": "effective masses", "method": {"name": "r²SCAN without spin–orbit coupling or phonons, as the bare bands' conductivity masses, averaged over each edge's carriers at 300 K", "program": "The DFT code and BoltzTraP2 26.3.1"}, "notes": ["A carrier's mass is the harmonic mean over directions.", "The distance to the next band is the least at one k-point, among the states within 0.1 eV of the edge.", "Spin–orbit coupling on its heavy atoms can change the masses markedly.", "Coordinates of k are in the reciprocal axes of the conventional cell.", "The remaining notes are on the crystal's structure and ground state.", "Without spin–orbit coupling, the gap in r²SCAN of a compound of Pb, Bi or Po can be far wider than the real one, as it is in PbTe and Bi₂Te₃.", "With spin–orbit coupling a gap in r²SCAN is usually too narrow, so it needn't be nearer the real one than the gap without."], "caution": "Some of these results are doubtful; see the notes after them.", "values": {"electron_mass_mₑ": 0.95, "electron_masses_by_direction_mₑ": {"in the ab plane": 1.3, "along c": 0.62}, "electron_density_of_states_mass_mₑ": 0.98, "effective_density_of_conduction_states_at_300_K_per_cm3": 2.4e+19, "conduction_bottom_at": "zone-boundary point k = (0, 0, 1.5)", "distance_to_the_next_conduction_band_eV": 1.27, "hole_mass_mₑ": 16, "hole_masses_by_direction_mₑ": {"in the ab plane": 20, "along c": 11}, "hole_density_of_states_mass_mₑ": 25, "effective_density_of_valence_states_at_300_K_per_cm3": 3.1e+21, "valence_top_at": "near k = (0, 0.38, 1.37)", "distance_to_the_next_valence_band_eV": 1.23}, "structure": {"cell": {"a": 6.12, "c": 15.097}, "sites": [["Rb", "3a", 0, 0, 0], ["Na", "3a", 0, 0, 0.2307], ["Na", "3a", 0, 0, 0.7443], ["Bi", "3a", 0, 0, 0.526], ["F", "9b", 0.0327, 0.3322, 0.8164], ["F", "9b", 0.1232, 0.7416, 0.2953]], "relaxed_in": "r²SCAN", "starting_structure": "a calculated one from the Alexandria database"}, "ground_state": {"method": "r²SCAN", "program": "dft", "energy_above_hull_meV_per_atom": 16, "magnetic_order": "none"}, "notes_on_the_results": {"on_the_method": {"known_error": "We have no test on bands as narrow as its holes', whose masses depend strongly on the functional, and whose real carriers often hop as small polarons."}}, "run_times": {"this_property": ["r²SCAN single point with band energies, 2 runs (10 atoms, 4×4×4 k-mesh): 8 s (bands at 1 k-point) and 18 s (bands at 60 k-points) on 4 vCPUs (Intel Xeon).", "r²SCAN single point with band energies, 4 runs (10 atoms, 4×4×4 k-mesh): from 5 s (bands at 135 k-points) to 62 s (bands at 320 k-points) on 16 vCPUs, summing to 90 s.", "BoltzTraP2, band interpolation and Boltzmann transport (10 atoms, 2 bands, 451 irreducible k-points): 5 s on 4 vCPUs (AMD EPYC).", "Together these used 26 vCPU-minutes."]}}